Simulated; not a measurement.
{"formula": "MgNiGe2", "space_group": "Cmcm", "property": "orbital make-up of the electronic states", "method": {"name": "r²SCAN, with Löwdin's projections of the states", "program": "our DFT code", "known_error": "In our tests on 61 crystals, our DFT code and VASP agreed within 0.05 eV on a centre and 1 point on a share nine times in ten, but another choice of orbitals often changes a share by 10 to 60% of itself, and typically moves a centre by 0.1 eV, or by 0.3 for an early metal's d and 0.7 for a metal's p."}, "notes": ["Our DFT code projects the states on free atoms' orbitals, made orthogonal by Löwdin's method, and our own script averages over energy, so counts and shares are approximate.", "A shell's centre is the mean energy of the middle 80% of its filled states, over all its element's atoms, and its marks are the means around their 10% and 90% points. Its count includes its share of the bonds, so a formally empty shell has one too.", "Energies are from the Fermi level, and states are counted down to −12 eV, or −17 for Ge 4s and Ge 4p. A shell may have gaps between its marks, so its centre is a mean and needn't be a level. Weight in a distant band can pull a mark far out, and the centre too.", "Densities of states are of both spins, and are converged to about 5%, except beside narrow peaks and in dips. Those at the Fermi level are averaged over about 0.1 eV, so beside a steep edge they take in its tail.", "The rest of the states lies in shells that aren't named, such as most elements' outer s, or in no orbital, as between the atoms. Most metals' empty p shells aren't projected on, so their neighbours' counts and shares take in part of that weight."], "values": {"filled_shells": {"Ni 3d": {"electrons_per_atom": 8.9, "centre_eV": -2.64, "lower_mark_eV": -4.0, "upper_mark_eV": -1.5}, "Ge 4s": {"electrons_per_atom": 1.6, "centre_eV": -8.86, "lower_mark_eV": -12.0, "upper_mark_eV": -2.8}, "Ge 4p": {"electrons_per_atom": 3.1, "centre_eV": -4.14, "lower_mark_eV": -8.8, "upper_mark_eV": -1.1}}, "states_at_the_fermi_level_per_eV_per_atom": 0.31, "mean_states_per_eV_per_atom_in_ranges_from_the_fermi_level": {"−1.5 to 0 eV": 0.36, "−0.3 to 0 eV": 0.29, "0 to 0.3 eV": 0.33, "0 to 1.5 eV": 0.35}, "shares_at_the_fermi_level_percent": {"Ge 4p": 39, "Ni 3d": 30, "Ge 4s": 16, "the rest": 14}, "states_at_the_fermi_level_per_eV_per_atom_of_its_element": {"Ni 3d": 0.37, "Ge 4s": 0.1, "Ge 4p": 0.24}}, "structure": {"cell": {"a": 3.715, "b": 9.338, "c": 7.196}, "sites": [["Mg", "4c", 0, 0.0648, 0.25], ["Ni", "4c", 0, 0.7848, 0.25], ["Ge", "8f", 0, 0.3556, 0.0448]], "relaxed_in": "r²SCAN", "starting_structure": "a calculated one from the Alexandria database"}, "ground_state": {"method": "r²SCAN", "program": "our DFT code", "energy_above_hull_meV_per_atom": 85, "magnetic_order": "none"}, "notes_on_the_results": {"notes": ["Within 1.5 eV of the Fermi level the density of states, per eV and atom and averaged over about 0.1 eV, is highest (0.54) at −1.45 eV. Within 1.5 eV of the Fermi level it is lowest (0.29) at −0.20 eV."]}, "run_times": {"this_property": ["Our DFT code, r²SCAN single point with density of states (8 atoms, 500 k-points, 3,249-point k-mesh for the density of states): 24 s on 16 vCPUs (AMD EPYC)."]}}